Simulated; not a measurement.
{"material": "amorphous SiO₂/largely crystalline HfO₂ with an oxide layer of 75% Nd and 25% Sm", "family": "dipole layers between amorphous silica and largely crystalline hafnia", "design": {"dopant": "Sm", "codopant": "Nd", "share": 75}, "added_cations_1e14_per_cm2": {"Nd": 5.44, "Sm": 1.81}, "method": "Learned potentials made this structure. NEP89 quenched the two films, and PET-MAD relaxed them, and then, with every mass set to 25 u, melted the middle of the stack at 5000 K, held it at 3200 K for 4.5 ps, cooled it to 1400 K in 9 ps and then to 100 K, and relaxed it. r²SCAN in our DFT code at 500 eV (PAW, Γ point, dipole correction) then relaxed it for up to 12 steps, towards 0.12 eV/Å. Atoms tagged 0 stayed where the potentials put them, and those tagged 2 moved as one body. The undoped stacks' and crystalline oxides' values were calculated beforehand in our DFT code, with the same PAW files. A threshold shift is the vacuum step of a blank, which is the same stack with a layer of HfO₂, less this stack's. The learned potential is poor for open 4f shells, so it melted La in place of Nd, and only the DFT relaxation tells the two apart. There Nd is trivalent, with its 4f electrons held in the core, so their levels are left out of the gap. The learned potential is poor for open 4f shells, so it melted Y in place of Sm, and only the DFT relaxation tells the two apart. There Sm is trivalent, with its 4f electrons held in the core, so their levels are left out of the gap.", "check_against_measurements": "This method missed its check: for six elements, differences between mean shifts were 0.32 V off, where 0.25 was allowed and predicting no change gives 0.44. That supports a large change's direction, and not its size. The other quantities are unchecked. No measured shift was compared for Nd. No measured shift was compared for Sm.", "limits": "There is no silicon channel, gate metal or fixed charge, and the layer was put at the interface by hand. The potentials have no explicit long-range electrostatics. PET-MAD's energies favour large dipoles more than r²SCAN's do, so it probably exaggerates differences between layers. The slab's free faces can set its gap. The melt's height is fixed by an assumed volume for each oxide, which the added thickness mostly repeats.", "note": "This is one small glass. Its step scatters from glass to glass by 0.6 to 1.2 V, depending on the layer, so only the mean of many is a prediction. A state's shares are as our DFT code divides it among the atoms, and another division would give other shares.", "caution": "Some of these results are doubtful; see the notes after them.", "zero_of_the_shifts": "The blank only adds HfO₂ to HfO₂, which should shift nothing, yet its vacuum step lies 0.26 ± 0.05 V from that of the stack with no layer, for an unknown cause. So the zero of these shifts is unsure by about that much, and those from the blank were mostly more negative than the measured ones.", "threshold_shift_of_all_cells_V": {"mean": -0.48, "standard_error": 0.07, "cells": 128, "mean_from_the_stack_with_no_layer": -0.215}, "r2SCAN": {"vacuum_step_hafnia_less_silica_eV": -1.719, "slab_gap_eV": 3.358, "highest_filled_state_shares": {"O": 0.95, "Si": 0.03, "Hf": 0.0, "Sm": 0.0, "Nd": 0.01}, "lowest_empty_state_shares": {"O": 0.53, "Si": 0.01, "Hf": 0.33, "Sm": 0.1, "Nd": 0.04}, "threshold_shift_V": 0.13, "largest_force_left_eV_per_angstrom": 0.067, "dopants": {"Nd": {"effective_coordination_number": 5.31, "oxygen_bond_angstrom": 2.381, "share_of_its_oxygens_on_Si": 0.61, "share_of_its_oxygens_on_Hf": 0.39}, "Sm": {"effective_coordination_number": 5.04, "oxygen_bond_angstrom": 2.293, "share_of_its_oxygens_on_Si": 0.56, "share_of_its_oxygens_on_Hf": 0.33}}, "Si_O_Si_bridges": 39, "oxygens_on_one_Si": 18, "O_O_bonds": 0}, "structure_from_the_learned_potentials": {"cell_angstrom": [10.5, 10.5, 29.0], "elements": "O Si O O Si O O O O O O O Si Si O O Si Si O O Si O O O O O O Si Si O Si Si O Si Si Si O Si O O O Si Si O O O O O Si Si O O Si Si O O O O O O Si O O O O Si O O O O Si O O O O Hf O O Hf O O O O O O O Hf O O O O O O Hf O O O O Hf O O O Hf Hf O O Hf Hf O O O O O O O O Hf O Hf O Hf Hf O Hf O Hf O Hf O Hf Hf O Hf O O Hf O Hf Hf O O Hf O Hf Sm Sm O Nd O Nd O Nd Nd O O O Nd O Nd O O O O O", "tags": "11101010001001110000010010011111101100010101111100010010000101001011001012222211221111222121212211221211112221111112122212222121211121212221121111111111111111111111", "positions_angstrom": [[1.974, 3.955, 9.866], [5.488, 9.526, 12.981], [0.433, 3.85, 12.13], [10.174, 3.996, 5.11], [5.236, 1.708, 11.584], [6.128, 1.006, 5.588], [5.672, 1.7, 10.025], [4.032, 7.667, 8.211], [0.287, 7.834, 7.426], [8.171, 8.088, 7.775], [3.64, 1.573, 11.704], [9.475, 1.37, 5.501], [5.433, 10.312, 6.482], [2.93, 5.142, 9.228], [9.915, 8.374, 9.708], [9.858, 10.361, 11.259], [9.619, 8.668, 8.175], [2.504, 10.096, 6.743], [2.319, 4.42, 5.488], [2.261, 8.677, 5.941], [0.765, 8.012, 5.881], [6.919, 7.099, 9.837], [1.303, 0.606, 6.371], [10.314, 9.224, 5.27], [8.221, 8.415, 11.769], [5.412, 8.695, 6.164], [7.575, 3.194, 5.412], [4.045, 2.542, 15.778], [0.309, 0.196, 14.871], [3.931, 5.539, 10.433], [7.043, 7.346, 11.431], [9.225, 1.236, 10.585], [9.939, 4.27, 9.79], [4.936, 7.294, 6.907], [5.43, 3.779, 13.708], [0.628, 3.48, 10.572], [6.409, 2.52, 7.714], [6.594, 1.3, 8.775], [6.242, 6.45, 7.354], [0.247, 1.899, 10.273], [8.523, 5.543, 8.334], [9.718, 8.732, 11.266], [10.264, 0.127, 6.155], [8.137, 1.039, 9.359], [2.538, 3.167, 15.605], [5.714, 8.123, 12.062], [6.821, 4.253, 14.507], [8.484, 2.097, 11.68], [9.132, 2.937, 5.818], [0.816, 5.0, 5.742], [6.099, 10.469, 7.965], [2.066, 6.599, 9.022], [6.217, 2.586, 6.089], [9.75, 4.507, 8.207], [5.895, 3.128, 12.248], [9.269, 3.171, 7.422], [0.504, 5.069, 7.34], [4.152, 6.164, 6.03], [0.719, 6.55, 5.178], [2.854, 8.574, 10.598], [3.755, 4.588, 6.261], [7.333, 5.981, 12.174], [2.544, 9.824, 8.336], [3.454, 4.271, 7.825], [0.33, 8.029, 12.15], [7.463, 6.754, 8.347], [1.687, 5.72, 14.186], [9.329, 10.009, 15.237], [3.888, 0.28, 6.341], [4.923, 3.544, 5.762], [2.754, 8.162, 9.044], [9.679, 10.195, 7.617], [6.64, 0.439, 19.783], [2.758, 2.378, 21.87], [0.032, 2.369, 22.065], [4.162, 7.619, 22.36], [2.79, 0.621, 23.821], [8.042, 0.621, 23.822], [10.173, 4.102, 18.612], [6.655, 9.917, 17.37], [0.026, 5.866, 22.069], [8.036, 4.12, 23.836], [3.848, 9.595, 18.028], [6.656, 5.357, 17.703], [0.184, 1.574, 14.066], [3.925, 7.622, 20.28], [9.409, 4.116, 22.361], [2.786, 4.118, 23.831], [0.351, 0.614, 23.88], [0.975, 5.606, 18.951], [2.749, 5.864, 21.873], [9.205, 7.464, 20.158], [7.999, 5.864, 21.875], [7.632, 5.931, 19.657], [8.009, 2.38, 21.875], [0.033, 9.364, 22.061], [3.877, 2.37, 18.335], [4.376, 1.042, 16.287], [1.5, 2.369, 23.453], [8.039, 7.617, 23.826], [1.586, 0.42, 19.665], [5.597, 7.624, 23.89], [7.806, 5.325, 16.038], [7.616, 9.186, 15.849], [4.068, 0.63, 20.216], [9.162, 4.151, 20.243], [4.162, 4.12, 22.36], [6.751, 2.372, 23.457], [5.278, 9.368, 22.068], [4.826, 3.853, 16.388], [3.753, 5.674, 18.019], [3.781, 7.446, 14.989], [1.542, 8.008, 19.296], [3.689, 4.182, 20.172], [9.104, 0.637, 20.181], [0.347, 7.617, 23.885], [5.13, 4.077, 18.445], [5.602, 0.62, 23.883], [9.414, 7.615, 22.357], [5.595, 4.12, 23.889], [7.818, 9.263, 19.693], [4.168, 0.622, 22.357], [2.787, 7.617, 23.828], [6.746, 5.869, 23.461], [5.283, 2.373, 22.068], [7.667, 2.274, 19.731], [5.275, 5.872, 22.074], [2.925, 9.368, 19.757], [2.756, 9.367, 21.872], [2.793, 6.066, 19.698], [10.429, 7.4, 18.309], [6.567, 4.188, 19.993], [1.499, 9.364, 23.453], [1.22, 9.612, 14.051], [8.008, 9.367, 21.873], [2.638, 2.18, 19.811], [0.345, 4.116, 23.887], [9.419, 0.616, 22.355], [6.749, 9.369, 23.455], [1.13, 2.807, 18.681], [9.116, 9.022, 18.063], [1.495, 5.864, 23.457], [8.007, 7.219, 15.578], [5.199, 0.661, 18.25], [3.37, 5.556, 15.742], [0.889, 3.634, 14.273], [3.881, 9.515, 13.179], [3.505, 6.753, 12.345], [6.311, 9.399, 14.387], [8.38, 4.064, 12.568], [0.772, 7.572, 16.537], [3.208, 9.455, 15.66], [0.052, 7.281, 14.426], [6.689, 7.636, 19.598], [6.345, 2.388, 18.193], [5.958, 0.378, 12.233], [10.397, 0.658, 18.148], [4.701, 2.459, 14.282], [2.084, 10.456, 11.843], [9.093, 5.742, 17.865], [9.501, 4.74, 15.013], [8.954, 2.561, 18.116], [4.434, 5.032, 13.681], [1.152, 0.348, 16.252]]}, "structure_after_r2SCAN": {"cell_angstrom": [10.5, 10.5, 29.0], "elements": "O Si O O Si O O O O O O O Si Si O O Si Si O O Si O O O O O O Si Si O Si Si O Si Si Si O Si O O O Si Si O O O O O Si Si O O Si Si O O O O O O Si O O O O Si O O O O Si O O O O Hf O O Hf O O O O O O O Hf O O O O O O Hf O O O O Hf O O O Hf Hf O O Hf Hf O O O O O O O O Hf O Hf O Hf Hf O Hf O Hf O Hf O Hf Hf O Hf O O Hf O Hf Hf O O Hf O Hf Sm Sm O Nd O Nd O Nd Nd O O O Nd O Nd O O O O O", "tags": "11101010001001110000010010011111101100010101111100010010000101001011001012222211221111222121212211221211112221111112122212222121211121212221121111111111111111111111", "positions_angstrom": [[1.945, 3.936, 9.809], [5.47, 9.522, 12.9], [0.364, 3.795, 12.035], [10.174, 3.996, 5.11], [5.192, 1.683, 11.494], [6.128, 1.006, 5.588], [5.576, 1.661, 9.938], [4.032, 7.667, 8.211], [0.287, 7.834, 7.426], [8.171, 8.088, 7.775], [3.594, 1.606, 11.642], [9.475, 1.37, 5.501], [5.433, 10.312, 6.482], [2.929, 5.128, 9.215], [9.916, 8.333, 9.693], [9.939, 10.303, 11.233], [9.619, 8.668, 8.175], [2.504, 10.096, 6.743], [2.319, 4.42, 5.488], [2.261, 8.677, 5.941], [0.765, 8.012, 5.881], [6.837, 7.035, 9.81], [1.303, 0.606, 6.371], [10.314, 9.224, 5.27], [7.995, 8.668, 11.518], [5.412, 8.695, 6.164], [7.575, 3.194, 5.412], [4.174, 2.296, 15.548], [0.468, -0.156, 14.596], [3.924, 5.492, 10.424], [6.982, 7.411, 11.37], [9.25, 1.188, 10.614], [9.891, 4.222, 9.785], [4.936, 7.294, 6.907], [5.491, 3.683, 13.508], [0.616, 3.42, 10.491], [6.409, 2.52, 7.714], [6.594, 1.3, 8.775], [6.242, 6.45, 7.354], [0.257, 1.842, 10.206], [8.523, 5.543, 8.334], [9.577, 8.708, 11.22], [10.264, 0.127, 6.155], [8.12, 1.052, 9.412], [2.653, 2.876, 15.4], [5.598, 8.092, 12.002], [6.89, 4.176, 14.26], [8.591, 2.024, 11.776], [9.132, 2.937, 5.818], [0.816, 5.0, 5.742], [6.099, 10.469, 7.965], [2.072, 6.58, 9.0], [6.217, 2.586, 6.089], [9.75, 4.507, 8.207], [5.945, 3.108, 12.032], [9.269, 3.171, 7.422], [0.504, 5.069, 7.34], [4.152, 6.164, 6.03], [0.719, 6.55, 5.178], [2.771, 8.53, 10.615], [3.755, 4.588, 6.261], [7.475, 6.148, 12.188], [2.544, 9.824, 8.336], [3.454, 4.271, 7.825], [-0.072, 7.77, 12.154], [7.463, 6.754, 8.347], [1.733, 5.51, 13.925], [9.413, 9.895, 14.962], [3.888, 0.28, 6.341], [4.923, 3.544, 5.762], [2.742, 8.149, 9.042], [9.679, 10.195, 7.617], [6.68, 0.198, 19.574], [2.797, 2.088, 21.568], [0.071, 2.08, 21.763], [4.201, 7.329, 22.058], [2.829, 0.331, 23.519], [8.081, 0.331, 23.52], [10.208, 3.822, 18.278], [6.835, 9.625, 17.27], [0.065, 5.576, 21.768], [8.075, 3.83, 23.534], [3.946, 9.294, 17.743], [6.708, 5.139, 17.462], [0.677, 1.089, 13.584], [3.992, 7.335, 19.999], [9.448, 3.826, 22.059], [2.825, 3.828, 23.529], [0.39, 0.325, 23.578], [1.047, 5.29, 18.61], [2.788, 5.574, 21.571], [9.263, 7.189, 19.853], [8.038, 5.574, 21.573], [7.696, 5.691, 19.37], [8.048, 2.09, 21.573], [0.072, 9.074, 21.76], [3.933, 2.09, 18.053], [4.513, 0.776, 16.022], [1.539, 2.079, 23.151], [8.078, 7.327, 23.524], [1.649, 0.106, 19.312], [5.636, 7.334, 23.588], [7.839, 5.187, 15.8], [7.734, 9.037, 15.628], [4.109, 0.338, 19.919], [9.241, 3.844, 19.93], [4.201, 3.83, 22.058], [6.79, 2.082, 23.156], [5.318, 9.079, 21.767], [4.927, 3.613, 16.181], [3.878, 5.437, 17.841], [3.897, 7.287, 14.706], [1.61, 7.667, 19.107], [3.73, 3.871, 19.901], [9.16, 0.356, 19.862], [0.386, 7.328, 23.583], [5.192, 3.812, 18.216], [5.641, 0.33, 23.581], [9.453, 7.325, 22.056], [5.634, 3.83, 23.587], [7.872, 9.034, 19.331], [4.207, 0.332, 22.055], [2.826, 7.327, 23.526], [6.785, 5.579, 23.159], [5.322, 2.083, 21.766], [7.74, 2.006, 19.436], [5.314, 5.582, 21.772], [2.99, 9.061, 19.459], [2.795, 9.078, 21.57], [2.823, 5.788, 19.443], [10.528, 7.124, 18.042], [6.647, 3.917, 19.722], [1.538, 9.075, 23.151], [1.305, 9.107, 13.941], [8.047, 9.078, 21.571], [2.676, 1.889, 19.505], [0.384, 3.826, 23.585], [9.458, 0.326, 22.053], [6.788, 9.079, 23.153], [1.152, 2.515, 18.407], [9.283, 8.801, 17.754], [1.534, 5.574, 23.155], [8.14, 7.086, 15.37], [5.265, 0.388, 18.016], [3.392, 5.405, 15.568], [0.924, 3.344, 14.111], [3.877, 9.606, 13.172], [3.5, 6.698, 12.313], [6.361, 9.327, 14.262], [8.402, 4.119, 12.354], [0.985, 7.274, 16.341], [3.244, 9.26, 15.466], [0.064, 6.979, 14.266], [6.762, 7.39, 19.314], [6.406, 2.109, 17.934], [5.936, 0.353, 12.122], [10.461, 0.419, 17.873], [4.874, 2.301, 14.072], [2.094, 10.471, 11.799], [9.15, 5.508, 17.584], [9.525, 4.562, 14.794], [9.015, 2.266, 17.777], [4.457, 4.89, 13.501], [1.237, 0.123, 15.999]]}, "notes_on_the_results": {"known_limit": "Where our DFT code holds a lanthanide's 4f shell in the core, it uses pslibrary's PAW files with an added f projector. That projector was set by agreement with VASP, so a repeat in VASP isn't wholly independent. "}, "run_times": ["melt and quench of 2 cells with the learned potential PET-MAD, 64 runs (164 atoms): 2,916 to 4,838 s each on 4 vCPUs (AMD EPYC, Intel Xeon).", "r²SCAN relaxation in our DFT code, 128 runs (164 atoms): 154 to 1,115 s each on 16 vCPUs (AMD EPYC, Intel Xeon).", "HSE06 single point in our DFT code, 4 runs (164 atoms): 474 to 1,267 s each on 16 vCPUs (AMD EPYC, Intel Xeon)."]}